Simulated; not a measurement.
{"formula": "Sc3CrO6", "space_group": "R-3", "property": "the optical frequencies, with the atoms that move in each", "method": {"name": "lattice dynamics at Γ, starting from the crystal as relaxed in optB86b-vdW", "program": "VASP 6.6.1", "run_in": "optB86b-vdW", "as_run": ["VASP calculated the vibrations at Γ from displacements in optB86b-vdW, for the relaxed crystal, in its magnetic order."], "in_general": "The harmonic frequencies at the zone centre of the primitive cell are calculated in the ground state's own method and magnetic order, for a metal or an insulator. They leave out the longitudinal shift, anharmonicity and the rest of the zone, so they can't show that a crystal is stable. Against 15 or more crystals' measurements, r²SCAN's and HSE06's highest frequency was typically 2 or 3% off, more if soft. Our DFT code gives the force constants, or VASP the forces on displaced atoms, from which our own scripts take them. The scripts impose the crystal's symmetry and the acoustic sum rule, and find the modes."}, "notes": ["VASP calculated the vibrations at Γ from displacements in optB86b-vdW, for the relaxed crystal, in its magnetic order."], "values": {"lowest_optical_vibration_at_Γ_in_cm⁻¹": 160, "highest_vibration_at_Γ_without_the_longitudinal_shift_in_cm⁻¹": 676}, "structure": {"cell": {"a": 8.771, "c": 10.202}, "sites": [["Sc", "18f", 0.0431, 0.2675, 0.2043], ["Cr", "3a", 0, 0, 0], ["Cr", "3b", 0, 0, 0.5], ["O", "18f", 0.0241, 0.2082, 0.4006], ["O", "18f", 0.0275, 0.1869, 0.8787]], "relaxed_in": "optB86b-vdW", "starting_structure": "a calculated one from the Alexandria database"}, "notes_on_the_results": {"notes": ["Optical vibrations at Γ in cm⁻¹, each with the element that has the largest share of its kinetic energy: 160 (×2, 57% Sc), 167 (50% Sc), 206 (90% Sc), 215 (×2, 42% Cr), 227 (×2, 85% Sc), 235 (65% Sc), 246 (91% Sc), 265 (×2, 51% Sc), 276 (64% Cr), 304 (×2, 38% O), 309 (×2, 63% O), 319 (60% O), 323 (58% O), 324 (×2, 44% O), 342 (67% O), 349 (×2, 55% O), 365 (×2, 61% O), 375 (82% O), 380 (×2, 62% Sc), 391 (×2, 62% O), 392 (93% O), 392 (76% O), 411 (×2, 86% O), 416 (66% O), 421 (×2, 61% O), 423 (79% O), 440 (97% O), 459 (58% O), 461 (×2, 77% O), 503 (×2, 93% O), 517 (75% O), 523 (×2, 89% O), 557 (×2, 99% O), 580 (96% O), 616 (×2, 91% O), 622 (×2, 97% O), 644 (96% O), 676 (98% O). In a polar crystal these are the transverse frequencies.", "Each element's frequency in cm⁻¹, if one of its atoms moved in every primitive cell, all in step, with the other atoms held, as a root mean square over sites and directions: Sc 301, Cr 331 and O 453. The root mean square of all the frequencies at Γ, with the three acoustic ones as zero, is 401 cm⁻¹."]}, "run_times": {"this_calculation": ["VASP, optB86b-vdW forces in one displaced cell for Γ phonons, 20 runs (20 atoms, 81 k-points, spin-polarised): 7.8 to 21 min each on 16 vCPUs, summing to 3.9 h."]}}